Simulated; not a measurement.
{"formula": "Ni2NbAl", "space_group": "P6_3/mmc", "property": "optical response and colour of a metal", "method": {"name": "r²SCAN", "program": "dft", "known_error": "In our tests on 21 metals, its reflectance near 633 nm missed the measured one by 4 percentage points in the median, but by 19 to 28 in copper, TiN and AuAl₂, and in an earlier test by 38 in VN."}, "notes": ["The spectrum is that of independent particles, without local fields or spin–orbit coupling. The free electrons' damping isn't calculated, but taken as 0.1 eV. The transitions between bands are smeared by 0.1 eV, and their lifetimes, which would smooth peaks and dips, are left out.", "A reflectance is a flat surface's at normal incidence, and the colour is that of its mirror reflection in daylight. They and ε are means over polarisations. The film is free-standing and has that mean ε, and the sunlight is AM1.5G. The sphere is far smaller than the wavelength, and a value for a range is a mean over photon energy. The dip is the lowest clear local minimum from 390 to 750 nm, and its place is only rough.", "These are the figures of the magnetic order that is given, and can change much with that order. The plasma energy and colour can be far off if the moments are false.", "The lowest plasmon is taken as the first energy at which ε₁ rises through zero with an ε₂ under 2, or under 5 if that zero is sharp. The strongest peak of energy loss can lie far higher. Over 8 eV ε₁ often grazes zero, so the plasmon can be many eV wide, and another zero could have counted. Its energy hasn't been tested against measurement."], "caution": "The crystal's structure or ground state is in some doubt; see the notes after the results.", "values": {"unscreened_plasma_energy_of_free_electrons_eV": 2.19, "least_unscreened_plasma_energy_over_polarisations_eV": 1.92, "polarisation_of_plasmon_and_onset": "across c", "lowest_plasmon_eV": 15.99, "interband_onset_eV": null, "reflectance_percent": {"450 nm": 54, "550 nm": 60, "633 nm": 58, "650 nm": 57}, "permittivity_at_633_nm": {"ε1": 23, "ε2": 34}, "dip_in_reflectance": {"wavelength_nm": 460, "reflectance_percent": 54}, "interband_ε2": {"0.5 eV": 18, "0.75 eV": 25, "1 eV": 31, "1.25 eV": 19, "1.5 eV": 14, "2 eV": 36, "3 eV": 23, "5 eV": 9.3}, "colour_CIELAB": {"L*": 81, "a*": -1, "b*": 4, "C*": 4}, "sunlight_absorbed_by_an_opaque_piece_percent": 46, "daylight_through_a_10_nm_film_percent": 13, "width_of_hyperbolic_range_eV": 0.0, "absorption_of_a_small_sphere_in_water_um2_per_um3": {"400 to 700 nm": 8.7, "700 to 1350 nm": 3.0}, "mean_interband_ε2_from_800_to_2500_nm": 22}, "structure": {"cell": {"a": 4.018, "c": 7.67}, "sites": [["Ni", "4f", "1/3", "2/3", 0.5855], ["Nb", "2c", "1/3", "2/3", 0.25], ["Al", "2a", 0, 0, 0]], "relaxed_in": "r²SCAN", "starting_structure": "a calculated one from the Alexandria database"}, "ground_state": {"method": "r²SCAN", "program": "dft", "energy_above_hull_meV_per_atom": 0, "magnetic_order": "ferromagnetic", "kind_of_order_is_decided_in_this_method": false}, "notes_on_the_results": {"notes": ["The free electrons' plasma energy is 2.19 eV (2.3 across c and 1.9 along c). The plasmon is given for light polarised across c, where the crystal conducts best. That polarisation's ε₁ first rises through zero at 0.34 eV, but with an ε₂ of 24 that is too damped to count as a plasmon. The lowest zero that is sharp, or has little loss, is the plasmon at 15.99 eV. By axis, the lowest plasmons are: none under 8 eV (a zero at 0.34 eV is too damped) across c and 6.70 eV (a zero at 0.25 eV is too damped) along c.", "Up to 8 eV, the mean ε₂ of the transitions between bands has local peaks of 31 at 1.0 eV and 38 at 2.1 eV. For light polarised across c, the ε₂ of the transitions between bands is already over 1 at 0.3 eV, the lowest energy that is looked at, so no onset is given. A clear window, in which it stays under 1 just above the plasmon, is looked for only where the plasmon lies under 5 eV.", "At 633 nm, depending on the polarisation, it reflects 57% across c and 59% along c, a contrast of 3 points by the unrounded values.", "The absorption of a small sphere of it in water has no strong, clear peak between 0.5 and 5 eV, but rises to 57 μm² per μm³ by 5 eV. The sphere's plasmon needs ε₁ near −3.5 and a small ε₂.", "From 7.42 eV to 7.88 eV, ε₁ is negative for one polarisation and positive for another, and that is the widest of several such stretches. But to count as hyperbolic it has to be larger in size than ε₂ in both, and no such range is 0.05 eV wide. Within that stretch it comes nearest at 7.51 eV, where ε is −1.0 + 5.4i across c and 0.93 + 4.6i along c.", "The remaining notes are on the crystal's structure and ground state.", "DFT often gives a metal weak moments that the real one lacks, so this one's may not be real."]}, "run_times": {"this_property": ["r²SCAN single point with independent-particle optics (8 atoms, 1,008 k-points, 65 empty bands, k·p interpolation between the k-points, spin-polarised): 36 min on 4 vCPUs (Intel Xeon)."]}}